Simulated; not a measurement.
{"material": "amorphous SiO₂/largely crystalline HfO₂ with an oxide layer of 75% Ti and 25% Mo", "family": "dipole layers between amorphous silica and largely crystalline hafnia", "design": {"dopant": "Ti", "codopant": "Mo", "share": 25}, "added_cations_1e14_per_cm2": {"Mo": 1.81, "Ti": 5.44}, "method": "Learned potentials made this structure. NEP89 quenched the two films, and PET-MAD relaxed them, and then, with every mass set to 25 u, melted the middle of the stack at 5000 K, held it at 3200 K for 4.5 ps, cooled it to 1400 K in 9 ps and then to 100 K, and relaxed it. r²SCAN at 500 eV (PAW, Γ point, dipole correction) then relaxed it for up to 12 steps, towards 0.12 eV/Å. Atoms tagged 0 stayed where the potentials put them, and those tagged 2 moved as one body. The undoped stacks' and crystalline oxides' values were calculated beforehand in the DFT code, with the same PAW files. A threshold shift is the vacuum step of a blank, which is the same stack with a layer of HfO₂, less this stack's.", "check_against_measurements": "This method missed its check: for six elements, differences between mean shifts were 0.32 V off, where 0.25 was allowed and predicting no change gives 0.44. That supports a large change's direction, and not its size. The other quantities are unchecked. No measured shift was compared for Mo. Measured with Ti alone, in other stacks: about +0.25 V for 1 nm of its oxide (Maeng et al., Applied Physics Letters 96, 082905, 2010).", "limits": "There is no silicon channel, gate metal or fixed charge, and the layer was put at the interface by hand. The potentials have no explicit long-range electrostatics. PET-MAD's energies favour large dipoles more than r²SCAN's do, so it probably exaggerates differences between layers. The slab's free faces can set its gap. The melt's height is fixed by an assumed volume for each oxide, which the added thickness mostly repeats.", "note": "This is one small glass. Its step scatters from glass to glass by 0.6 to 1.2 V, depending on the layer, so only the mean of many is a prediction. A state's shares are as the DFT code divides it among the atoms, and another division would give other shares.", "zero_of_the_shifts": "The blank only adds HfO₂ to HfO₂, which should shift nothing, yet its vacuum step lies 0.26 ± 0.05 V from that of the stack with no layer, for an unknown cause. So the zero of these shifts is unsure by about that much, and those from the blank were mostly more negative than the measured ones. This layer's mean shift is negative from the blank and positive from the stack with no layer, so the calculation doesn't show which way it moves a threshold.", "threshold_shift_of_all_cells_V": {"mean": -0.128, "standard_error": 0.061, "cells": 125, "mean_from_the_stack_with_no_layer": 0.131}, "r2SCAN": {"vacuum_step_hafnia_less_silica_eV": -0.689, "slab_gap_eV": 2.38, "highest_filled_state_shares": {"Si": 0.0, "O": 0.95, "Hf": 0.05, "Ti": 0.0, "Mo": 0.0}, "lowest_empty_state_shares": {"Si": 0.0, "O": 0.35, "Hf": 0.01, "Ti": 0.23, "Mo": 0.4}, "threshold_shift_V": -0.916, "largest_force_left_eV_per_angstrom": 0.104, "dopants": {"Mo": {"effective_coordination_number": 3.88, "oxygen_bond_angstrom": 1.771, "share_of_its_oxygens_on_Si": 0.12, "share_of_its_oxygens_on_Hf": 0.25}, "Ti": {"effective_coordination_number": 4.32, "oxygen_bond_angstrom": 1.869, "share_of_its_oxygens_on_Si": 0.35, "share_of_its_oxygens_on_Hf": 0.62}}, "Si_O_Si_bridges": 40, "oxygens_on_one_Si": 16, "O_O_bonds": 0}, "structure_from_the_learned_potentials": {"cell_angstrom": [10.5, 10.5, 30.0], "elements": "Si Si O O Si O O Si O Si Si Si O O O O Si Si O O O O Si O O O O O Si O Si O O O O O Si O Si O Si O O O O O O O O O Si O Si Si Si Si O Si O O O O O Si Si O O O O O O Si O Hf O Hf O O O O O O O O O Hf O Hf Hf O O O O O O Hf Hf O Hf Hf O O O O O O Hf Hf O Hf Hf Hf O O Hf O Hf O O Hf O Hf O O Hf Hf O Hf O O O O O O Hf O O O O Hf O Hf O O O O O O O O O Ti Ti Mo Ti O O O Ti O O Ti O O Mo O Ti O O O", "tags": "01100001000110100010110101011010010101101011100000010111000111101101010122212111112121121221121211112112222111212221222222221211222111221122111111111111111111111111111111", "positions_angstrom": [[4.136, 7.156, 6.603], [8.611, 9.164, 17.956], [7.77, 2.883, 11.511], [8.192, 3.64, 8.921], [0.783, 10.255, 6.255], [3.46, 0.611, 9.287], [5.888, 6.121, 8.822], [3.917, 6.44, 11.792], [10.328, 5.417, 8.2], [1.398, 2.364, 6.749], [1.23, 7.497, 6.174], [5.32, 6.028, 14.462], [7.9, 7.558, 12.194], [1.045, 3.868, 6.325], [2.472, 2.856, 10.233], [9.166, 0.664, 9.12], [3.33, 0.616, 7.68], [4.938, 7.411, 9.218], [4.993, 6.114, 12.899], [4.761, 0.127, 7.141], [7.611, 1.86, 17.334], [8.479, 6.775, 15.121], [5.347, 4.935, 7.8], [3.405, 1.016, 11.903], [4.253, 4.158, 8.709], [4.022, 5.734, 15.36], [7.31, 9.97, 7.356], [1.229, 6.24, 10.197], [9.022, 6.825, 11.265], [4.71, 5.647, 6.484], [8.69, 3.718, 10.451], [0.608, 2.029, 8.13], [0.932, 1.259, 5.62], [1.048, 0.72, 10.411], [3.703, 7.352, 8.162], [3.571, 5.053, 11.06], [5.804, 9.42, 7.424], [4.98, 2.8, 10.745], [5.877, 3.182, 14.535], [8.168, 1.87, 6.975], [10.45, 1.577, 9.543], [9.794, 10.191, 6.851], [7.19, 2.198, 14.285], [3.019, 8.981, 14.866], [2.519, 7.017, 12.353], [0.265, 6.257, 5.731], [1.03, 7.616, 7.804], [5.348, 8.243, 6.356], [2.071, 10.156, 7.273], [5.714, 8.797, 8.928], [7.937, 3.423, 7.348], [10.088, 2.888, 10.422], [8.584, 0.428, 7.598], [2.573, 1.248, 10.484], [3.813, 3.757, 10.171], [1.204, 6.212, 11.849], [6.418, 3.913, 7.171], [10.377, 4.962, 6.638], [2.784, 7.264, 5.746], [4.524, 7.488, 10.75], [10.334, 6.957, 12.215], [4.874, 2.85, 13.302], [6.083, 0.813, 11.998], [0.256, 6.779, 8.969], [4.842, 1.84, 12.034], [9.466, 7.429, 9.774], [2.973, 2.084, 7.05], [1.206, 0.132, 13.543], [0.846, 8.879, 5.404], [8.736, 5.239, 10.993], [8.918, 4.305, 6.393], [8.4, 3.17, 17.887], [3.569, 0.296, 24.532], [10.189, 7.294, 23.068], [6.055, 2.044, 22.768], [8.822, 5.446, 20.433], [6.053, 5.543, 22.776], [4.65, 9.071, 19.205], [8.434, 4.354, 16.801], [4.608, 1.826, 18.809], [4.537, 5.648, 18.728], [5.96, 7.551, 14.724], [0.804, 9.042, 22.776], [9.887, 3.79, 21.04], [0.802, 5.544, 22.782], [0.626, 7.216, 19.126], [1.902, 1.841, 18.613], [2.276, 2.045, 24.16], [4.764, 8.928, 15.732], [8.818, 3.793, 24.537], [8.778, 2.049, 22.573], [7.311, 1.009, 20.216], [10.104, 5.374, 18.745], [3.531, 2.051, 22.576], [10.25, 0.671, 20.759], [10.189, 3.794, 23.065], [3.35, 2.067, 20.428], [8.012, 9.466, 16.487], [1.086, 3.925, 18.188], [8.871, 2.096, 20.479], [6.054, 9.043, 22.773], [7.174, 6.398, 20.098], [10.024, 7.072, 20.789], [3.53, 9.042, 22.58], [3.567, 3.793, 24.535], [8.776, 5.543, 22.58], [2.275, 5.542, 24.165], [3.167, 8.958, 20.504], [4.699, 7.23, 20.908], [5.879, 0.218, 19.207], [2.275, 9.042, 24.164], [3.731, 2.113, 17.054], [8.818, 0.296, 24.527], [8.816, 7.294, 24.538], [7.524, 9.042, 24.161], [7.249, 9.046, 18.896], [10.192, 0.294, 23.06], [6.376, 3.792, 24.586], [3.526, 5.543, 22.578], [7.526, 2.045, 24.157], [3.566, 7.293, 24.533], [4.942, 0.294, 23.062], [6.379, 0.296, 24.586], [1.126, 3.792, 24.592], [3.538, 5.444, 20.514], [7.524, 5.542, 24.163], [1.516, 9.094, 19.044], [7.136, 0.637, 15.823], [1.129, 0.295, 24.586], [1.126, 7.296, 24.596], [6.376, 7.294, 24.589], [2.666, 0.753, 16.138], [2.241, 0.319, 20.627], [4.718, 0.422, 20.927], [4.938, 3.793, 23.061], [8.778, 9.04, 22.578], [9.758, 8.737, 14.072], [4.267, 7.626, 17.164], [0.804, 2.046, 22.773], [4.939, 7.292, 23.062], [2.955, 3.904, 17.194], [5.856, 7.33, 19.029], [6.88, 6.656, 17.363], [4.544, 3.728, 20.974], [7.864, 3.676, 19.361], [10.092, 2.688, 13.604], [7.432, 9.931, 14.039], [1.196, 4.829, 12.737], [9.419, 0.79, 15.243], [5.285, 2.649, 15.925], [9.413, 7.713, 17.857], [7.892, 8.12, 13.982], [7.649, 1.452, 12.576], [0.936, 3.594, 14.158], [8.466, 6.214, 16.832], [6.308, 4.738, 14.592], [2.22, 7.083, 20.409], [9.73, 10.237, 18.399], [3.538, 5.903, 17.166], [2.286, 2.498, 14.188], [5.555, 10.441, 16.98], [0.811, 0.338, 19.269], [0.658, 4.072, 15.858], [2.157, 4.035, 19.922], [9.985, 10.465, 13.819], [4.803, 0.21, 14.521], [2.982, 0.255, 14.444], [1.83, 6.082, 17.816], [9.162, 0.457, 12.24], [9.904, 2.635, 18.406]]}, "structure_after_r2SCAN": {"cell_angstrom": [10.5, 10.5, 30.0], "elements": "Si Si O O Si O O Si O Si Si Si O O O O Si Si O O O O Si O O O O O Si O Si O O O O O Si O Si O Si O O O O O O O O O Si O Si Si Si Si O Si O O O O O Si Si O O O O O O Si O Hf O Hf O O O O O O O O O Hf O Hf Hf O O O O O O Hf Hf O Hf Hf O O O O O O Hf Hf O Hf Hf Hf O O Hf O Hf O O Hf O Hf O O Hf Hf O Hf O O O O O O Hf O O O O Hf O Hf O O O O O O O O O Ti Ti Mo Ti O O O Ti O O Ti O O Mo O Ti O O O", "tags": "01100001000110100010110101011010010101101011100000010111000111101101010122212111112121121221121211112112222111212221222222221211222111221122111111111111111111111111111111", "positions_angstrom": [[4.136, 7.156, 6.603], [8.811, 9.042, 17.74], [7.8, 2.742, 11.472], [8.192, 3.64, 8.921], [0.783, 10.255, 6.255], [3.46, 0.611, 9.287], [5.888, 6.121, 8.822], [3.981, 6.422, 11.795], [10.328, 5.417, 8.2], [1.398, 2.364, 6.749], [1.23, 7.497, 6.174], [5.568, 5.997, 14.354], [8.0, 7.552, 12.22], [1.045, 3.868, 6.325], [2.504, 2.859, 10.265], [9.166, 0.664, 9.12], [3.33, 0.616, 7.68], [4.938, 7.411, 9.218], [5.147, 6.181, 12.826], [4.761, 0.127, 7.141], [7.84, 1.778, 17.208], [8.732, 6.74, 14.996], [5.347, 4.935, 7.8], [3.475, 1.001, 11.876], [4.253, 4.158, 8.709], [4.296, 5.613, 15.253], [7.31, 9.97, 7.356], [1.277, 6.232, 10.168], [9.063, 6.744, 11.291], [4.71, 5.647, 6.484], [8.678, 3.659, 10.46], [0.608, 2.029, 8.13], [0.932, 1.259, 5.62], [1.072, 0.718, 10.403], [3.703, 7.352, 8.162], [3.689, 5.006, 11.096], [5.804, 9.42, 7.424], [5.041, 2.723, 10.634], [6.126, 3.144, 14.379], [8.168, 1.87, 6.975], [10.461, 1.568, 9.548], [9.794, 10.191, 6.851], [7.419, 2.138, 14.141], [3.28, 8.818, 14.789], [2.566, 6.941, 12.37], [0.265, 6.257, 5.731], [1.03, 7.616, 7.804], [5.348, 8.243, 6.356], [2.071, 10.156, 7.273], [5.714, 8.797, 8.928], [7.937, 3.423, 7.348], [10.112, 2.894, 10.406], [8.584, 0.428, 7.598], [2.594, 1.248, 10.493], [3.865, 3.725, 10.173], [1.276, 6.125, 11.818], [6.418, 3.913, 7.171], [10.377, 4.962, 6.638], [2.784, 7.264, 5.746], [4.489, 7.5, 10.732], [10.382, 6.788, 12.233], [5.116, 2.783, 13.165], [6.116, 0.648, 11.823], [0.256, 6.779, 8.969], [4.953, 1.756, 11.921], [9.488, 7.393, 9.814], [2.973, 2.084, 7.05], [1.424, 0.109, 13.506], [0.846, 8.879, 5.404], [8.688, 5.18, 11.015], [8.918, 4.305, 6.393], [8.656, 3.076, 17.751], [3.799, 0.141, 24.398], [10.418, 7.139, 22.935], [6.285, 1.889, 22.635], [9.091, 5.309, 20.308], [6.282, 5.388, 22.642], [4.881, 8.933, 19.071], [8.664, 4.264, 16.668], [4.819, 1.71, 18.699], [4.806, 5.504, 18.603], [6.2, 7.511, 14.676], [1.033, 8.887, 22.642], [10.136, 3.633, 20.9], [1.031, 5.39, 22.648], [0.876, 7.082, 18.989], [2.122, 1.712, 18.484], [2.506, 1.89, 24.027], [5.0, 8.83, 15.718], [9.047, 3.638, 24.403], [9.008, 1.894, 22.439], [7.524, 0.889, 20.099], [10.391, 5.24, 18.636], [3.761, 1.896, 22.443], [10.464, 0.518, 20.573], [10.418, 3.639, 22.932], [3.549, 1.953, 20.296], [8.14, 9.319, 16.263], [1.346, 3.78, 18.049], [9.1, 1.952, 20.355], [6.283, 8.888, 22.639], [7.457, 6.274, 19.926], [10.279, 6.937, 20.649], [3.759, 8.887, 22.446], [3.796, 3.638, 24.401], [9.005, 5.388, 22.446], [2.504, 5.388, 24.031], [3.4, 8.838, 20.375], [4.954, 7.078, 20.77], [6.087, 0.101, 19.104], [2.504, 8.887, 24.03], [4.032, 1.952, 16.898], [9.047, 0.141, 24.393], [9.046, 7.139, 24.405], [7.754, 8.887, 24.027], [7.464, 8.935, 18.698], [10.422, 0.139, 22.926], [6.606, 3.638, 24.452], [3.756, 5.388, 22.445], [7.755, 1.89, 24.023], [3.796, 7.138, 24.4], [5.171, 0.139, 22.928], [6.608, 0.141, 24.453], [1.356, 3.637, 24.459], [3.798, 5.302, 20.389], [7.753, 5.387, 24.03], [1.751, 8.959, 18.882], [7.32, 0.618, 15.696], [1.358, 0.14, 24.453], [1.356, 7.141, 24.462], [6.605, 7.139, 24.455], [2.882, 0.586, 16.072], [2.454, 0.18, 20.47], [4.922, 0.253, 20.799], [5.168, 3.638, 22.927], [9.008, 8.885, 22.444], [9.965, 8.784, 13.936], [4.497, 7.488, 17.068], [1.034, 1.891, 22.639], [5.168, 7.137, 22.929], [3.242, 3.743, 17.078], [6.101, 7.196, 18.912], [7.076, 6.529, 17.187], [4.781, 3.581, 20.844], [8.129, 3.553, 19.231], [10.492, 2.42, 13.587], [7.672, 10.03, 13.851], [1.334, 4.711, 12.658], [9.604, 0.719, 15.24], [5.568, 2.594, 15.78], [9.614, 7.584, 17.694], [8.146, 8.149, 13.98], [7.697, 1.218, 12.474], [1.228, 3.498, 14.104], [8.679, 6.116, 16.698], [6.562, 4.703, 14.386], [2.469, 6.945, 20.248], [9.94, 10.115, 18.161], [3.791, 5.74, 17.058], [2.648, 2.513, 14.206], [5.74, 10.434, 16.893], [1.039, 0.196, 19.093], [0.9, 4.012, 15.777], [2.417, 3.89, 19.797], [10.182, 10.54, 13.746], [5.015, 0.131, 14.461], [3.193, 0.075, 14.383], [2.086, 5.944, 17.666], [9.36, 0.485, 12.147], [10.157, 2.531, 18.214]]}, "run_times": ["melt and quench of 2 cells with the learned potential PET-MAD, 64 runs (170 atoms): 2,052 to 5,872 s each on 4 vCPUs (AMD EPYC, Intel Xeon).", "r²SCAN relaxation, 127 runs (170 atoms): 117 to 719 s each on 16 vCPUs (AMD EPYC, Intel Xeon).", "HSE06 single point, 4 runs (170 atoms): 478 to 1,026 s each on 16 vCPUs (AMD EPYC, Intel Xeon)."]}